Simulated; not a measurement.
{"material": "amorphous Nd₀.₆Al₀.₄O₁.₅ on InAlAs₂", "family": "amorphous insulators on silicon, germanium and other cubic channels", "design": {"channel": "InAlAs2", "host": "Nd", "guest": "Al", "share": 0.4, "nitrogen": 0}, "what": "one periodic stack of amorphous Nd₀.₆Al₀.₄O₁.₅ and InAlAs₂(001), with two interfaces", "formula": "Al47In24Nd35As40O99", "method": "A stack is periodic, with two abrupt interfaces on InAlAs₂(001), and has no native oxide, interlayer, hydrogen or fixed charge. Both of the channel's faces end in Al and In. The insulator has just enough extra anions to take the electrons of the faces' cut bonds. The channel is an unstrained, ordered cell of eight atoms, and not a random alloy. The insulator was melted and quenched between the faces by the learned potential PET-MAD, with every mass set to 25 u, under restraints that keep the channel whole, its back bonds free of anions, the anions apart and the film unpolarised. Then r²SCAN relaxed it for up to about eight steps at one k-point, with the channel's inner planes held, and lined up the two sides by the potentials at their atoms. The insulator's edges are medians over 6 cells of the glass alone, which PET-MAD quenched and r²SCAN relaxed. They are from PBE0 with 1/ε∞ of exact exchange, in one snapshot of PET-MAD's zero-point and 300 K vibrations. The channel's edges are HSE06's at r²SCAN's lattice, with the valence edge raised as spin–orbit coupling raises r²SCAN's. The code is our DFT code, but for the channel's lattice and spin–orbit shift and the glass's ε∞, which are VASP's.", "check_against_measurements": {"summary": "This method failed its check, against internal photoemission from one group on 12 channels and photoemission from seven groups on silicon. Between channels, a change in the insulator's conduction edge over the channel's valence edge was 0.68 eV off (root mean square), where 0.5 was allowed and predicting no change gives 0.70. A change of insulator was 0.69 eV off for electrons, against 0.64, and 0.87 for holes, against 0.92. Without silica, both were about twice as far off as predicting no change. Against internal photoemission, the conduction edges of insulators other than silica lay 0.5 eV too low on silicon, on average, and 0.5 eV too high on germanium. Barriers for holes were 0.7 eV too high on average, and Al₂O₃'s and HfO₂'s on silicon 0.9 to 2.3 eV too high. Nine of the alloy channels weren't compared, SiGe among them. The channel's gap, which the barrier for electrons subtracts, is unchecked, as are the density, the permittivity and the bonds.", "properties": {}}, "known_limit": "Where our DFT code holds a lanthanide's 4f shell in the core, it uses pslibrary's PAW files with an added f projector. That projector was set by agreement with VASP, so a repeat in VASP isn't wholly independent.", "caveats": ["The potential feels no long-range field, and it sets where the ions near the interface end up, and so the interface's dipole. Melting eight pairs again in r²SCAN moved their mean barriers by up to 0.7 eV, and the standard errors leave that out.", "A stack has a gap if r²SCAN gives it over 0.3 eV at its one k-point. The others are averaged in, and the mean is unsound if they are the majority.", "The learned potential treated Nd as La. DFT has Nd with its 4f shell in the core, so the edges leave out any 4f levels.", "By our own rule, a cell is partly crystallised if its cations' strongest Bragg peak is over half a perfect crystal's. Glassy ones have 0.15 to 0.4 of it, and some lie between.", "The hybrid's gaps of these glasses can miss those of real films by about 2 eV either way. Silica's is 9.9 eV against a measured 8.9 (Afanas'ev and Stesmans, 2000)."], "this_stack": {"electron_barrier_ev": 1.35, "hole_barrier_ev": 3.115, "r2scan_gap_at_one_k_point_ev": 1.944}, "mean_of_all_stacks": {"electron_barrier_ev": 1.884, "hole_barrier_ev": 2.581, "percent_with_a_gap": 100.0}, "partly_crystallised": false, "strongest_bragg_peak_of_the_cations": 0.155, "mean_atom_of_the_channel_faces": {"bonds_to_insulator_anions": 2.188, "bonds_to_insulator_cations": 0.125, "bonds_along_the_face": 0.0, "share_with_under_four_bonds": 0.062}, "largest_force_left_ev_angstrom": 0.763, "quench_ps": 13.8, "structure_from_learned_potential": {"lattice_angstrom": [[11.771, 0.0, 0.0], [0.0, 11.771, 0.0], [0.0, 0.0, 33.643]], "sites_fractional": [["Al", 0.0339, 0.022, 0.4341], ["In", 0.2392, 0.2525, 0.4288], ["Al", 0.0441, 0.5278, 0.4389], ["In", 0.2403, 0.7548, 0.4303], ["Al", 0.5278, 0.0078, 0.4438], ["In", 0.7322, 0.2266, 0.4345], ["Al", 0.5081, 0.5212, 0.4469], ["In", 0.7312, 0.7313, 0.4271], ["As", 0.113, 0.3883, 0.3887], ["As", 0.3979, 0.1259, 0.3985], ["As", 0.1119, 0.8815, 0.3886], ["As", 0.395, 0.6312, 0.3958], ["As", 0.6083, 0.3803, 0.3993], ["As", 0.887, 0.1239, 0.3925], ["As", 0.6065, 0.8775, 0.3914], ["As", 0.8953, 0.6217, 0.3944], ["Al", 0.9992, 0.2524, 0.3491], ["In", 0.2589, 0.0073, 0.3501], ["Al", 0.9973, 0.7502, 0.3484], ["In", 0.2591, 0.5084, 0.3494], ["Al", 0.5019, 0.2532, 0.3515], ["In", 0.7508, 0.0001, 0.3493], ["Al", 0.4987, 0.75, 0.3485], ["In", 0.7504, 0.4964, 0.3516], ["As", 0.1142, 0.125, 0.3061], ["As", 0.3858, 0.375, 0.3061], ["As", 0.1142, 0.625, 0.3061], ["As", 0.3858, 0.875, 0.3061], ["As", 0.6142, 0.125, 0.3061], ["As", 0.8858, 0.375, 0.3061], ["As", 0.6142, 0.625, 0.3061], ["As", 0.8858, 0.875, 0.3061], ["Al", 0.0, 0.0, 0.2624], ["In", 0.25, 0.25, 0.2624], ["Al", 0.0, 0.5, 0.2624], ["In", 0.25, 0.75, 0.2624], ["Al", 0.5, 0.0, 0.2624], ["In", 0.75, 0.25, 0.2624], ["Al", 0.5, 0.5, 0.2624], ["In", 0.75, 0.75, 0.2624], ["As", 0.1142, 0.375, 0.2187], ["As", 0.3858, 0.125, 0.2187], ["As", 0.1142, 0.875, 0.2187], ["As", 0.3858, 0.625, 0.2187], ["As", 0.6142, 0.375, 0.2187], ["As", 0.8858, 0.125, 0.2187], ["As", 0.6142, 0.875, 0.2187], ["As", 0.8858, 0.625, 0.2187], ["Al", 0.0, 0.25, 0.1749], ["In", 0.25, 0.0, 0.1749], ["Al", 0.0, 0.75, 0.1749], ["In", 0.25, 0.5, 0.1749], ["Al", 0.5, 0.25, 0.1749], ["In", 0.75, 0.0, 0.1749], ["Al", 0.5, 0.75, 0.1749], ["In", 0.75, 0.5, 0.1749], ["As", 0.1142, 0.125, 0.1312], ["As", 0.3858, 0.375, 0.1312], ["As", 0.1142, 0.625, 0.1312], ["As", 0.3858, 0.875, 0.1312], ["As", 0.6142, 0.125, 0.1312], ["As", 0.8858, 0.375, 0.1312], ["As", 0.6142, 0.625, 0.1312], ["As", 0.8858, 0.875, 0.1312], ["Al", 0.0062, 0.996, 0.0859], ["In", 0.2461, 0.2516, 0.0821], ["Al", 0.0085, 0.4881, 0.085], ["In", 0.2439, 0.7569, 0.0867], ["Al", 0.4889, 0.0071, 0.0888], ["In", 0.7562, 0.2501, 0.0869], ["Al", 0.4984, 0.4976, 0.0886], ["In", 0.7567, 0.7459, 0.0901], ["As", 0.1109, 0.3672, 0.0329], ["As", 0.3823, 0.1173, 0.0374], ["As", 0.1244, 0.8809, 0.0348], ["As", 0.3825, 0.6242, 0.0475], ["As", 0.6151, 0.3769, 0.0425], ["As", 0.9071, 0.1341, 0.0426], ["As", 0.6027, 0.8683, 0.0537], ["As", 0.902, 0.6293, 0.0447], ["Al", 0.0544, 0.2455, 0.9608], ["In", 0.2841, 0.9858, 0.978], ["Al", 0.0333, 0.7194, 0.9944], ["In", 0.2443, 0.5224, 0.9994], ["Al", 0.5311, 0.2198, 0.999], ["In", 0.7382, 0.0111, 0.026], ["Al", 0.4935, 0.754, 0.0065], ["In", 0.7253, 0.5489, 0.0109], ["O", 0.6517, 0.0786, 0.4567], ["O", 0.1199, 0.6779, 0.7405], ["Nd", 0.8961, 0.4575, 0.9165], ["Nd", 0.9787, 0.985, 0.9601], ["O", 0.7608, 0.5602, 0.9491], ["O", 0.6988, 0.7678, 0.6336], ["O", 0.8663, 0.2116, 0.8542], ["O", 0.2331, 0.9708, 0.7213], ["Al", 0.0536, 0.997, 0.5286], ["O", 0.3427, 0.589, 0.7388], ["O", 0.6096, 0.2667, 0.6499], ["O", 0.4752, 0.6046, 0.798], ["O", 0.6798, 0.4898, 0.6238], ["O", 0.793, 0.7575, 0.7121], ["Nd", 0.486, 0.4181, 0.7602], ["O", 0.1366, 0.6291, 0.4578], ["Al", 0.5645, 0.4115, 0.6434], ["Nd", 0.8292, 0.3658, 0.6514], ["O", 0.6212, 0.1072, 0.9847], ["Al", 0.8208, 0.1961, 0.9044], ["O", 0.381, 0.2445, 0.8123], ["O", 0.5665, 0.6765, 0.9019], ["Nd", 0.4071, 0.812, 0.9072], ["Nd", 0.1836, 0.6923, 0.5265], ["Nd", 0.5747, 0.8633, 0.5918], ["O", 0.7745, 0.1996, 0.5965], ["Nd", 0.5464, 0.4913, 0.9372], ["O", 0.163, 0.9449, 0.623], ["Nd", 0.7862, 0.9838, 0.5], ["O", 0.9773, 0.4577, 0.4775], ["O", 0.7944, 0.5495, 0.5249], ["Nd", 0.7311, 0.8674, 0.7728], ["O", 0.1429, 0.2311, 0.8062], ["O", 0.7309, 0.9302, 0.8439], ["Nd", 0.6163, 0.1634, 0.7147], ["Nd", 0.0773, 0.755, 0.8972], ["O", 0.3582, 0.0491, 0.9188], ["Al", 0.6648, 0.022, 0.9448], ["O", 0.2704, 0.5074, 0.5451], ["O", 0.0227, 0.3462, 0.6534], ["Al", 0.2524, 0.3036, 0.8308], ["O", 0.7944, 0.5062, 0.8556], ["Al", 0.3269, 0.7465, 0.6292], ["O", 0.7749, 0.9414, 0.9661], ["O", 0.0736, 0.3707, 0.9353], ["O", 0.0129, 0.605, 0.5524], ["O", 0.6023, 0.6711, 0.9858], ["O", 0.559, 0.4048, 0.5416], ["O", 0.3502, 0.5047, 0.948], ["Nd", 0.4682, 0.5825, 0.5613], ["O", 0.4764, 0.9411, 0.4847], ["Al", 0.6369, 0.1566, 0.6147], ["O", 0.7659, 0.7809, 0.4864], ["O", 0.1846, 0.9019, 0.9292], ["O", 0.3507, 0.2732, 0.5386], ["Nd", 0.6242, 0.6143, 0.8403], ["O", 0.0538, 0.0926, 0.7469], ["O", 0.6887, 0.4477, 0.776], ["O", 0.3869, 0.8906, 0.6261], ["O", 0.4924, 0.8888, 0.8439], ["Nd", 0.9518, 0.1771, 0.7939], ["Nd", 0.741, 0.7567, 0.9337], ["O", 0.1589, 0.5311, 0.6785], ["O", 0.4384, 0.09, 0.6844], ["Nd", 0.7985, 0.9196, 0.6681], ["Nd", 0.0758, 0.0497, 0.6776], ["Nd", 0.2616, 0.1391, 0.7573], ["O", 0.4452, 0.387, 0.6114], ["O", 0.2006, 0.3368, 0.4825], ["Nd", 0.02, 0.2525, 0.4988], ["Al", 0.4746, 0.3069, 0.567], ["O", 0.4076, 0.8355, 0.9755], ["O", 0.5994, 0.2323, 0.7809], ["O", 0.7184, 0.0049, 0.7241], ["Al", 0.2317, 0.6344, 0.7079], ["O", 0.4544, 0.6746, 0.6201], ["Nd", 0.3559, 0.2474, 0.6623], ["Nd", 0.4043, 0.91, 0.703], ["O", 0.0332, 0.5602, 0.8783], ["O", 0.8106, 0.2323, 0.4907], ["O", 0.9331, 0.3736, 0.7689], ["Nd", 0.2424, 0.6401, 0.8111], ["Nd", 0.7378, 0.3339, 0.5425], ["Al", 0.8023, 0.4089, 0.7445], ["O", 0.9271, 0.5501, 0.6311], ["Nd", 0.081, 0.3771, 0.7158], ["O", 0.268, 0.6813, 0.8777], ["O", 0.3897, 0.7628, 0.5417], ["O", 0.2568, 0.9819, 0.8231], ["O", 0.8736, 0.7636, 0.8726], ["Al", 0.8504, 0.069, 0.5879], ["Al", 0.6076, 0.9793, 0.8665], ["Nd", 0.4441, 0.2167, 0.8995], ["O", 0.4116, 0.4684, 0.4801], ["Nd", 0.9222, 0.614, 0.8203], ["O", 0.7583, 0.6948, 0.7988], ["O", 0.6187, 0.6082, 0.4658], ["Al", 0.3673, 0.8871, 0.5132], ["Nd", 0.9671, 0.684, 0.6913], ["Nd", 0.7013, 0.3325, 0.8398], ["Nd", 0.6542, 0.6356, 0.6868], ["Al", 0.9384, 0.506, 0.5243], ["O", 0.9611, 0.7854, 0.6258], ["Al", 0.3885, 0.924, 0.8083], ["O", 0.5415, 0.4622, 0.6917], ["O", 0.9167, 0.0452, 0.6333], ["O", 0.5531, 0.1848, 0.5735], ["O", 0.9262, 0.1852, 0.9413], ["O", 0.7516, 0.9649, 0.5669], ["Nd", 0.8275, 0.6681, 0.5909], ["Nd", 0.2098, 0.4764, 0.9013], ["Al", 0.3069, 0.4031, 0.5094], ["O", 0.7515, 0.3276, 0.9096], ["Nd", 0.0898, 0.8858, 0.7675], ["O", 0.9835, 0.966, 0.8862], ["Nd", 0.1811, 0.0621, 0.885], ["O", 0.3562, 0.805, 0.7771], ["Nd", 0.0942, 0.4872, 0.6094], ["O", 0.5899, 0.9209, 0.9162], ["O", 0.1081, 0.1434, 0.4447], ["O", 0.0751, 0.8666, 0.5523], ["Al", 0.4403, 0.6919, 0.7583], ["O", 0.2506, 0.8433, 0.4841], ["O", 0.9185, 0.9415, 0.8022], ["O", 0.1968, 0.7176, 0.6026], ["O", 0.1259, 0.63, 0.9684], ["O", 0.2437, 0.4506, 0.8272], ["O", 0.9508, 0.782, 0.9567], ["O", 0.5454, 0.4217, 0.8712], ["O", 0.1866, 0.2252, 0.6967], ["O", 0.9349, 0.0795, 0.5452], ["O", 0.4966, 0.2969, 0.9571], ["O", 0.0803, 0.7462, 0.822], ["O", 0.9426, 0.379, 0.5527], ["Al", 0.4965, 0.1514, 0.8043], ["O", 0.3961, 0.2802, 0.7284], ["O", 0.782, 0.2864, 0.7136], ["O", 0.288, 0.1382, 0.6044], ["Al", 0.8796, 0.9068, 0.8527], ["O", 0.8381, 0.5106, 0.7068], ["O", 0.1363, 0.1223, 0.957], ["Al", 0.7009, 0.658, 0.507], ["O", 0.5493, 0.1124, 0.8505], ["O", 0.9871, 0.9741, 0.4805], ["Al", 0.2942, 0.9874, 0.6038], ["O", 0.9928, 0.8842, 0.7052], ["O", 0.3356, 0.9945, 0.5512], ["O", 0.2904, 0.7438, 0.6795], ["O", 0.6391, 0.0231, 0.6365], ["Al", 0.2824, 0.1415, 0.5511], ["O", 0.4506, 0.0316, 0.7759], ["O", 0.6389, 0.6996, 0.552], ["O", 0.1508, 0.1135, 0.5299], ["O", 0.2578, 0.2674, 0.8816], ["O", 0.7126, 0.0953, 0.904], ["Al", 0.0881, 0.8287, 0.6033], ["O", 0.5424, 0.7551, 0.7286]]}, "structure_after_r2scan": {"lattice_angstrom": [[11.771, 0.0, 0.0], [0.0, 11.771, 0.0], [0.0, 0.0, 33.643]], "sites_fractional": [["Al", 0.0321, 0.0213, 0.4368], ["In", 0.2363, 0.2482, 0.4338], ["Al", 0.0474, 0.5213, 0.4435], ["In", 0.239, 0.7476, 0.4341], ["Al", 0.5344, 0.0019, 0.447], ["In", 0.7379, 0.2212, 0.4392], ["Al", 0.5128, 0.516, 0.4491], ["In", 0.7332, 0.7294, 0.4298], ["As", 0.1157, 0.3852, 0.3913], ["As", 0.3988, 0.1254, 0.4018], ["As", 0.1145, 0.879, 0.3916], ["As", 0.3962, 0.6288, 0.3979], ["As", 0.613, 0.3746, 0.4016], ["As", 0.888, 0.1225, 0.3937], ["As", 0.6084, 0.874, 0.393], ["As", 0.8991, 0.621, 0.3972], ["Al", 0.0001, 0.2527, 0.3501], ["In", 0.2595, 0.0068, 0.3518], ["Al", 0.9984, 0.7506, 0.3496], ["In", 0.2588, 0.5072, 0.3507], ["Al", 0.5016, 0.252, 0.353], ["In", 0.7505, 0.9991, 0.3501], ["Al", 0.4977, 0.7488, 0.3495], ["In", 0.7522, 0.4964, 0.3533], ["As", 0.1142, 0.125, 0.3061], ["As", 0.3858, 0.375, 0.3061], ["As", 0.1142, 0.625, 0.3061], ["As", 0.3858, 0.875, 0.3061], ["As", 0.6142, 0.125, 0.3061], ["As", 0.8858, 0.375, 0.3061], ["As", 0.6142, 0.625, 0.3061], ["As", 0.8858, 0.875, 0.3061], ["Al", 0.0, 0.0, 0.2624], ["In", 0.25, 0.25, 0.2624], ["Al", 0.0, 0.5, 0.2624], ["In", 0.25, 0.75, 0.2624], ["Al", 0.5, 0.0, 0.2624], ["In", 0.75, 0.25, 0.2624], ["Al", 0.5, 0.5, 0.2624], ["In", 0.75, 0.75, 0.2624], ["As", 0.1142, 0.375, 0.2187], ["As", 0.3858, 0.125, 0.2187], ["As", 0.1142, 0.875, 0.2187], ["As", 0.3858, 0.625, 0.2187], ["As", 0.6142, 0.375, 0.2187], ["As", 0.8858, 0.125, 0.2187], ["As", 0.6142, 0.875, 0.2187], ["As", 0.8858, 0.625, 0.2187], ["Al", 0.0, 0.25, 0.1749], ["In", 0.25, 0.0, 0.1749], ["Al", 0.0, 0.75, 0.1749], ["In", 0.25, 0.5, 0.1749], ["Al", 0.5, 0.25, 0.1749], ["In", 0.75, 0.0, 0.1749], ["Al", 0.5, 0.75, 0.1749], ["In", 0.75, 0.5, 0.1749], ["As", 0.1142, 0.125, 0.1312], ["As", 0.3858, 0.375, 0.1312], ["As", 0.1142, 0.625, 0.1312], ["As", 0.3858, 0.875, 0.1312], ["As", 0.6142, 0.125, 0.1312], ["As", 0.8858, 0.375, 0.1312], ["As", 0.6142, 0.625, 0.1312], ["As", 0.8858, 0.875, 0.1312], ["Al", 0.0046, 0.9975, 0.0836], ["In", 0.2502, 0.25, 0.0818], ["Al", 0.0095, 0.4884, 0.0856], ["In", 0.2429, 0.7562, 0.0866], ["Al", 0.4892, 0.0073, 0.0875], ["In", 0.7559, 0.2502, 0.0849], ["Al", 0.4985, 0.4951, 0.0876], ["In", 0.7558, 0.7464, 0.0894], ["As", 0.1117, 0.368, 0.0365], ["As", 0.3812, 0.1124, 0.0349], ["As", 0.1158, 0.8699, 0.0343], ["As", 0.3831, 0.6247, 0.0478], ["As", 0.6056, 0.3678, 0.0398], ["As", 0.9069, 0.1366, 0.0381], ["As", 0.6019, 0.8675, 0.0526], ["As", 0.8916, 0.6201, 0.0444], ["Al", 0.0416, 0.2171, 0.9549], ["In", 0.2689, 0.974, 0.9772], ["Al", 0.0233, 0.7012, 0.9936], ["In", 0.2452, 0.5183, 0.0006], ["Al", 0.528, 0.2108, 0.9927], ["In", 0.7379, 0.0081, 0.0223], ["Al", 0.4892, 0.7544, 0.0054], ["In", 0.7133, 0.5418, 0.0087], ["O", 0.6603, 0.0694, 0.461], ["O", 0.1103, 0.6795, 0.7407], ["Nd", 0.8781, 0.4432, 0.9137], ["Nd", 0.9743, 0.9572, 0.9559], ["O", 0.7385, 0.5385, 0.9465], ["O", 0.7035, 0.7626, 0.6329], ["O", 0.8602, 0.1828, 0.8398], ["O", 0.2283, 0.9564, 0.7239], ["Al", 0.0615, 0.9882, 0.5307], ["O", 0.3312, 0.5819, 0.7441], ["O", 0.6341, 0.257, 0.6553], ["O", 0.4843, 0.593, 0.7973], ["O", 0.6778, 0.4792, 0.6277], ["O", 0.7821, 0.7444, 0.709], ["Nd", 0.4761, 0.4146, 0.7598], ["O", 0.1399, 0.6216, 0.4637], ["Al", 0.57, 0.3943, 0.6483], ["Nd", 0.8367, 0.3704, 0.6581], ["O", 0.6246, 0.101, 0.9798], ["Al", 0.8313, 0.1616, 0.8913], ["O", 0.3609, 0.2257, 0.8166], ["O", 0.5611, 0.6638, 0.8984], ["Nd", 0.4086, 0.7971, 0.9065], ["Nd", 0.1936, 0.6823, 0.5312], ["Nd", 0.5808, 0.8576, 0.5942], ["O", 0.7887, 0.1923, 0.5992], ["Nd", 0.5325, 0.4821, 0.9317], ["O", 0.1713, 0.9362, 0.6269], ["Nd", 0.795, 0.9767, 0.503], ["O", 0.9821, 0.4488, 0.4821], ["O", 0.8009, 0.5502, 0.5297], ["Nd", 0.7399, 0.8378, 0.7698], ["O", 0.1338, 0.2664, 0.7923], ["O", 0.7113, 0.8984, 0.8394], ["Nd", 0.6359, 0.1547, 0.7171], ["Nd", 0.0653, 0.7348, 0.8962], ["O", 0.3367, 0.0326, 0.916], ["Al", 0.6684, 0.0107, 0.9407], ["O", 0.285, 0.505, 0.5489], ["O", 0.0299, 0.3574, 0.6602], ["Al", 0.2335, 0.3, 0.8295], ["O", 0.7972, 0.4754, 0.8523], ["Al", 0.3374, 0.7418, 0.6344], ["O", 0.7729, 0.9275, 0.9645], ["O", 0.0475, 0.3537, 0.9384], ["O", 0.0208, 0.5994, 0.5565], ["O", 0.5954, 0.6686, 0.9843], ["O", 0.5625, 0.4067, 0.5482], ["O", 0.3401, 0.489, 0.9476], ["Nd", 0.475, 0.5791, 0.567], ["O", 0.4793, 0.9342, 0.4873], ["Al", 0.6513, 0.1507, 0.6174], ["O", 0.7667, 0.7792, 0.4897], ["O", 0.1577, 0.8892, 0.9301], ["O", 0.359, 0.2668, 0.5423], ["Nd", 0.6402, 0.5929, 0.8378], ["O", 0.0481, 0.0722, 0.7537], ["O", 0.6811, 0.4286, 0.7805], ["O", 0.3976, 0.8869, 0.6308], ["O", 0.4682, 0.8936, 0.8482], ["Nd", 0.9445, 0.2089, 0.7809], ["Nd", 0.7293, 0.7419, 0.932], ["O", 0.1643, 0.5373, 0.6799], ["O", 0.4469, 0.0983, 0.697], ["Nd", 0.7979, 0.9086, 0.6696], ["Nd", 0.075, 0.0242, 0.6819], ["Nd", 0.2466, 0.1286, 0.7579], ["O", 0.4484, 0.3632, 0.6188], ["O", 0.2027, 0.332, 0.4883], ["Nd", 0.0226, 0.2479, 0.5061], ["Al", 0.481, 0.3016, 0.5714], ["O", 0.3979, 0.8299, 0.9743], ["O", 0.5692, 0.2263, 0.7768], ["O", 0.7187, 0.9903, 0.7256], ["Al", 0.229, 0.6396, 0.7114], ["O", 0.4657, 0.6678, 0.6266], ["Nd", 0.3527, 0.2338, 0.6671], ["Nd", 0.4049, 0.9082, 0.709], ["O", 0.0252, 0.5417, 0.8814], ["O", 0.8147, 0.2313, 0.4958], ["O", 0.942, 0.4234, 0.7679], ["Nd", 0.2499, 0.6305, 0.8171], ["Nd", 0.7417, 0.3271, 0.5488], ["Al", 0.7984, 0.4202, 0.748], ["O", 0.9163, 0.5471, 0.635], ["Nd", 0.1271, 0.3748, 0.7186], ["O", 0.2625, 0.6755, 0.8819], ["O", 0.3968, 0.7567, 0.5467], ["O", 0.2299, 0.97, 0.8225], ["O", 0.8478, 0.7318, 0.8746], ["Al", 0.8591, 0.0589, 0.5905], ["Al", 0.602, 0.9693, 0.8651], ["Nd", 0.4117, 0.1964, 0.8951], ["O", 0.4177, 0.4601, 0.4821], ["Nd", 0.9312, 0.5811, 0.8176], ["O", 0.7725, 0.6606, 0.7939], ["O", 0.6239, 0.6041, 0.4681], ["Al", 0.373, 0.8781, 0.5166], ["Nd", 0.9572, 0.6731, 0.6946], ["Nd", 0.687, 0.3092, 0.8385], ["Nd", 0.6412, 0.6294, 0.683], ["Al", 0.9432, 0.5002, 0.5286], ["O", 0.9725, 0.7714, 0.6288], ["Al", 0.3673, 0.9162, 0.8108], ["O", 0.5388, 0.4456, 0.6959], ["O", 0.9213, 0.0292, 0.6362], ["O", 0.5733, 0.1884, 0.5758], ["O", 0.9394, 0.1409, 0.9268], ["O", 0.7576, 0.9564, 0.5691], ["Nd", 0.8342, 0.6675, 0.5922], ["Nd", 0.1888, 0.4582, 0.9052], ["Al", 0.3148, 0.3974, 0.5129], ["O", 0.7677, 0.2912, 0.9028], ["Nd", 0.0822, 0.8686, 0.7711], ["O", 0.9687, 0.9287, 0.8836], ["Nd", 0.1577, 0.0389, 0.884], ["O", 0.3497, 0.7919, 0.7814], ["Nd", 0.0915, 0.4961, 0.616], ["O", 0.5852, 0.9092, 0.9156], ["O", 0.1, 0.1448, 0.4501], ["O", 0.0855, 0.8582, 0.5553], ["Al", 0.4364, 0.6834, 0.7603], ["O", 0.2557, 0.8304, 0.4887], ["O", 0.9071, 0.8799, 0.8013], ["O", 0.2084, 0.7099, 0.6063], ["O", 0.1214, 0.6158, 0.9686], ["O", 0.2429, 0.4455, 0.8366], ["O", 0.9391, 0.758, 0.9556], ["O", 0.5488, 0.4144, 0.8686], ["O", 0.1759, 0.1942, 0.6942], ["O", 0.9423, 0.0702, 0.5475], ["O", 0.4903, 0.2795, 0.949], ["O", 0.0812, 0.7192, 0.8246], ["O", 0.9432, 0.3744, 0.5576], ["Al", 0.4795, 0.1404, 0.8042], ["O", 0.3321, 0.3099, 0.7311], ["O", 0.8059, 0.277, 0.7264], ["O", 0.3005, 0.1299, 0.6079], ["Al", 0.8602, 0.8692, 0.8511], ["O", 0.8004, 0.5082, 0.7056], ["O", 0.132, 0.1036, 0.9602], ["Al", 0.7035, 0.6538, 0.5099], ["O", 0.5454, 0.1107, 0.8501], ["O", 0.9905, 0.9655, 0.4831], ["Al", 0.3018, 0.9793, 0.607], ["O", 0.9778, 0.8701, 0.7088], ["O", 0.3423, 0.9865, 0.5544], ["O", 0.3001, 0.7436, 0.6845], ["O", 0.6432, 0.0161, 0.6383], ["Al", 0.2899, 0.1346, 0.5543], ["O", 0.4269, 0.0207, 0.7782], ["O", 0.6404, 0.6935, 0.5549], ["O", 0.1568, 0.1072, 0.5337], ["O", 0.2198, 0.2456, 0.8792], ["O", 0.7208, 0.0625, 0.896], ["Al", 0.0978, 0.8199, 0.6063], ["O", 0.5331, 0.7482, 0.7284]]}, "definitions": "The barrier for holes is the channel's valence edge less the insulator's, and that for electrons is the insulator's conduction edge less the channel's. By our own rule, the glass's valence edge passes over one filled level for every 20 anions, which in oxides usually puts it 0.2 to 0.7 eV under the highest, and with nitrogen can put it further. Its conduction edge passes over up to as many empty levels that are spread over fewer than ten atoms.", "run_times": ["r²SCAN and HSE06 on the channel's crystal in our DFT code (8 atoms): 322 s on 16 vCPUs (Intel Xeon).", "melt, quench and vibrations of the glass with PET-MAD, 6 runs (100 atoms): 2,372 to 2,527 s each on 4 vCPUs (AMD EPYC).", "r²SCAN relaxation of the glass in our DFT code, 6 runs (100 atoms): 138 to 593 s each on 16 vCPUs (AMD EPYC, Intel Xeon).", "levels of the glass in our DFT code, once with HSE06 and twice with dielectric-dependent PBE0, 6 runs (100 atoms): 225 to 535 s each on 16 vCPUs (AMD EPYC, Intel Xeon).", "melt and quench of the insulator on the channel with PET-MAD, 10 runs (245 atoms): 503 to 3,992 s each on 16 vCPUs (AMD EPYC, Intel Xeon).", "r²SCAN relaxation of the stack in our DFT code, 10 runs (245 atoms): 330 to 932 s each on 16 vCPUs (Intel Xeon)."]}